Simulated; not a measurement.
{"material": "amorphous Er₀.₇Al₀.₃O₀.₉₁N₀.₃₉ on monolayer WSe₂", "family": "amorphous insulators on monolayer channels", "design": {"channel": "WSe2", "host": "Er", "guest": "Al", "share": 0.3, "nitrogen": 0.3}, "what": "one periodic stack of amorphous Er₀.₇Al₀.₃O₀.₉₁N₀.₃₉ and monolayer WSe₂, with two interfaces", "formula": "Al17Er40W12H8N23O55Se24", "method": "A stack is periodic, with one perfect trigonal prismatic sheet of 12 formula units between the two faces of a film of the insulator. The film was melted and quenched alone by the learned potential PET-MAD, with every mass set to 25 u, and four hydrogens on each face, which extra anions balance (two H₂O in an oxide). Restraints kept it within 21 Å, the anions apart, and each hydrogen on an anion near its face. That potential, with D3's dispersion, laid the sheet on the film and set the stack's height. Then r²SCAN+rVV10 relaxed its atoms for up to about eight steps at Γ, and r²SCAN at one other k-point lined up the sheet and the film's middle by the potentials at their atoms. The insulator's edges are medians over 6 cells of the glass alone, which PET-MAD quenched and r²SCAN relaxed. They are from PBE0 with 1/ε∞ of exact exchange, in one snapshot of PET-MAD's zero-point and 300 K vibrations. The sheet is cut from the 2H crystal, as r²SCAN+rVV10 relaxes that. Its edges are the free sheet's in HSE06, each moved as spin–orbit coupling moves r²SCAN's. The code is our DFT code, but for the crystal, the spin–orbit shifts and the glass's ε∞, which are VASP's.", "check_against_measurements": {"summary": "This method failed its check, against 20 barriers for holes by photoemission on MoS₂ and WS₂ of one or more layers. A change of insulator was 1.31 eV off (root mean square), where 0.5 was allowed and predicting no change gives 1.28. The values were 1.0 eV off, and the worst, one each of TiO₂ and ZnO, 2.5 eV. Three changes of channel on silica were 0.95 eV off, against 0.57. Six conduction edges by internal photoemission were from 0.4 eV too low to 1.4 eV too high. These figures are from before hydrogen was tethered to the anions in the melt. The channel's gap, which the barrier for electrons subtracts, is unchecked, as are the density, the permittivity and the bonds.", "properties": {}}, "known_limit": "Where our DFT code holds a lanthanide's 4f shell in the core, it uses pslibrary's PAW files with an added f projector. That projector was set by agreement with VASP, so a repeat in VASP isn't wholly independent.", "caveats": ["The barriers rest on the dipoles of the film's faces, which the potential and the assumed amount of hydrogen set, and the standard errors leave that out. The potential feels no long-range field, and nothing keeps a film unpolarised. So a stack's barriers are for the film's middle, between faces whose own can differ by 2 eV. An insulator that is grown on a sheet may meet it quite differently, and its screening of the sheet's gap isn't included.", "A stack has a gap if r²SCAN gives it over 0.3 eV at its one k-point. The others are averaged in, and the mean is unsound if they are the majority.", "The learned potential treated Er as Y. DFT has Er with its 4f shell in the core, so the edges leave out any 4f levels.", "By our own rule, a cell is partly crystallised if its cations' strongest Bragg peak is over half a perfect crystal's. Glassy ones have 0.15 to 0.4 of it, and some lie between.", "The hybrid's gaps of these glasses can miss those of real films by about 2 eV either way. Silica's is 9.9 eV against a measured 8.9 (Afanas'ev and Stesmans, 2000).", "The quick quench leaves defects in some films, such as molecules of water, or silicon with under four anions."], "this_stack": {"electron_barrier_ev": 2.501, "hole_barrier_ev": -0.217, "r2scan_gap_at_one_k_point_ev": 0.576}, "mean_of_all_stacks": {"electron_barrier_ev": 2.279, "hole_barrier_ev": 0.004, "percent_with_a_gap": 87.5}, "partly_crystallised": false, "strongest_bragg_peak_of_the_cations": 0.153, "closest_pair_across_without_hydrogen": {"atoms": "Se–Er", "angstrom": 2.99}, "hydrogens_on_no_anion": 0, "oxygens_with_two_or_more_hydrogens": 0, "quench_ps": 14.1, "structure_from_learned_potential": {"lattice_angstrom": [[11.424, 0.0, 0.0], [-5.712, 9.894, 0.0], [0.0, 0.0, 25.23]], "sites_fractional": [["W", 0.2091, 0.7117, 0.0668], ["Se", 0.8762, 0.3784, 0.0002], ["Se", 0.8738, 0.3763, 0.1334], ["W", 0.3756, 0.0448, 0.0654], ["Se", 0.0432, 0.7114, 0.0005], ["Se", 0.0439, 0.7114, 0.1329], ["W", 0.21, 0.2124, 0.0662], ["Se", 0.8818, 0.8856, 0.0049], ["Se", 0.8762, 0.8788, 0.1322], ["W", 0.3766, 0.546, 0.0663], ["Se", 0.0426, 0.2133, 0.0014], ["Se", 0.0433, 0.2131, 0.1327], ["W", 0.5444, 0.879, 0.0662], ["Se", 0.2078, 0.545, 0.0014], ["Se", 0.2095, 0.5454, 0.1326], ["W", 0.5402, 0.3758, 0.0657], ["Se", 0.2093, 0.0449, 0.9999], ["Se", 0.211, 0.0464, 0.1317], ["W", 0.7072, 0.7114, 0.0669], ["Se", 0.3753, 0.3787, 0.0], ["Se", 0.3773, 0.3797, 0.1317], ["W", 0.8744, 0.0493, 0.0676], ["Se", 0.5417, 0.7112, 0.9996], ["Se", 0.5426, 0.7121, 0.1332], ["W", 0.7085, 0.2111, 0.0659], ["Se", 0.3761, 0.8768, 0.0007], ["Se", 0.3772, 0.8793, 0.132], ["W", 0.8784, 0.5445, 0.0672], ["Se", 0.5415, 0.2104, 0.9991], ["Se", 0.5408, 0.2102, 0.1313], ["W", 0.0469, 0.8785, 0.0672], ["Se", 0.7108, 0.5426, 0.0025], ["Se", 0.7076, 0.5429, 0.1319], ["W", 0.0414, 0.3789, 0.0671], ["Se", 0.7096, 0.0458, 0.9996], ["Se", 0.7074, 0.0458, 0.1332], ["N", 0.2072, 0.2374, 0.722], ["Al", 0.094, 0.4382, 0.8505], ["Er", 0.0695, 0.5255, 0.4419], ["O", 0.5019, 0.7845, 0.6903], ["Er", 0.4883, 0.6323, 0.3187], ["Er", 0.657, 0.8004, 0.4316], ["Al", 0.8722, 0.1594, 0.4427], ["O", 0.1504, 0.4415, 0.7821], ["Al", 0.3787, 0.1283, 0.3793], ["Er", 0.7599, 0.1211, 0.8265], ["O", 0.7884, 0.0513, 0.6362], ["O", 0.3573, 0.4849, 0.6764], ["Er", 0.7004, 0.2683, 0.388], ["Er", 0.4341, 0.283, 0.2718], ["O", 0.9857, 0.7201, 0.6458], ["O", 0.5708, 0.5969, 0.6003], ["O", 0.2283, 0.2307, 0.2389], ["O", 0.235, 0.753, 0.5881], ["O", 0.2675, 0.7935, 0.7686], ["O", 0.0391, 0.9869, 0.6651], ["O", 0.406, 0.3579, 0.8228], ["N", 0.5744, 0.4825, 0.309], ["N", 0.7227, 0.874, 0.8642], ["N", 0.842, 0.3228, 0.3126], ["O", 0.6584, 0.5534, 0.8677], ["Al", 0.5572, 0.4585, 0.3837], ["O", 0.9276, 0.1477, 0.5098], ["N", 0.7268, 0.18, 0.4576], ["O", 0.8876, 0.6906, 0.2348], ["O", 0.8561, 0.9739, 0.7626], ["O", 0.085, 0.6308, 0.2594], ["Er", 0.6532, 0.5904, 0.5203], ["N", 0.0596, 0.3064, 0.6328], ["Er", 0.7678, 0.7308, 0.9125], ["Er", 0.0526, 0.8129, 0.2974], ["Al", 0.0008, 0.3461, 0.3361], ["Al", 0.718, 0.2034, 0.2678], ["Er", 0.211, 0.0457, 0.7334], ["O", 0.0084, 0.4494, 0.5241], ["O", 0.7732, 0.7389, 0.6907], ["N", 0.6445, 0.2284, 0.8424], ["O", 0.3044, 0.0118, 0.434], ["O", 0.9879, 0.3066, 0.4065], ["Er", 0.4407, 0.9418, 0.2785], ["Er", 0.636, 0.236, 0.7394], ["Al", 0.3983, 0.5024, 0.6067], ["Er", 0.4406, 0.919, 0.6494], ["O", 0.3956, 0.4523, 0.3909], ["N", 0.5921, 0.1268, 0.665], ["O", 0.5457, 0.3181, 0.5223], ["Er", 0.7884, 0.6634, 0.7804], ["Er", 0.4227, 0.162, 0.8444], ["Er", 0.7745, 0.4949, 0.2783], ["Er", 0.7787, 0.4424, 0.8559], ["O", 0.4343, 0.7216, 0.8105], ["Al", 0.1502, 0.8593, 0.4638], ["N", 0.9881, 0.9622, 0.2877], ["Er", 0.9576, 0.9686, 0.4899], ["N", 0.0035, 0.5294, 0.8438], ["O", 0.4831, 0.6227, 0.492], ["Er", 0.9632, 0.445, 0.745], ["O", 0.4854, 0.062, 0.3547], ["Er", 0.4547, 0.3937, 0.7342], ["O", 0.4246, 0.6956, 0.3946], ["Er", 0.398, 0.8768, 0.4097], ["Al", 0.2141, 0.6552, 0.3054], ["N", 0.6051, 0.2609, 0.2509], ["O", 0.5763, 0.3733, 0.6757], ["O", 0.6614, 0.8026, 0.3412], ["Al", 0.1473, 0.7613, 0.7145], ["O", 0.531, 0.8877, 0.4726], ["O", 0.8517, 0.4767, 0.4315], ["Er", 0.1841, 0.277, 0.3997], ["O", 0.9925, 0.7786, 0.433], ["N", 0.9868, 0.2236, 0.8567], ["Al", 0.8515, 0.63, 0.4078], ["O", 0.2673, 0.9576, 0.2497], ["Al", 0.7648, 0.2, 0.6378], ["N", 0.7752, 0.4732, 0.7644], ["Er", 0.1064, 0.7619, 0.8356], ["N", 0.1318, 0.6012, 0.6958], ["Er", 0.6835, 0.8184, 0.6164], ["Er", 0.6936, 0.0298, 0.5283], ["Er", 0.1556, 0.8895, 0.5983], ["O", 0.8387, 0.2201, 0.7484], ["O", 0.2162, 0.4608, 0.4599], ["O", 0.5347, 0.8707, 0.5824], ["O", 0.5652, 0.6057, 0.7688], ["O", 0.3654, 0.0627, 0.5834], ["O", 0.6694, 0.0339, 0.274], ["O", 0.2216, 0.748, 0.4635], ["N", 0.3374, 0.9254, 0.8618], ["O", 0.7776, 0.5239, 0.5671], ["O", 0.4251, 0.1737, 0.7594], ["O", 0.175, 0.0767, 0.8214], ["O", 0.2512, 0.8076, 0.3376], ["N", 0.0278, 0.8038, 0.7515], ["O", 0.5182, 0.2892, 0.4002], ["O", 0.054, 0.2277, 0.3207], ["Al", 0.9515, 0.8228, 0.6892], ["O", 0.8956, 0.6315, 0.341], ["Er", 0.3101, 0.6149, 0.733], ["O", 0.8511, 0.3849, 0.6575], ["O", 0.282, 0.5395, 0.576], ["Al", 0.3804, 0.5577, 0.4378], ["Er", 0.8318, 0.994, 0.3229], ["Er", 0.3295, 0.1496, 0.5087], ["Er", 0.0807, 0.5263, 0.6139], ["Er", 0.192, 0.2789, 0.8114], ["N", 0.2728, 0.1719, 0.3407], ["O", 0.2546, 0.9156, 0.6802], ["N", 0.6817, 0.6004, 0.4259], ["Al", 0.4112, 0.8659, 0.8106], ["Er", 0.9544, 0.9764, 0.8353], ["Er", 0.6318, 0.83, 0.7582], ["Al", 0.1286, 0.1299, 0.2948], ["Er", 0.3693, 0.7332, 0.5316], ["Al", 0.2148, 0.3187, 0.6581], ["N", 0.2513, 0.4595, 0.8802], ["N", 0.8559, 0.0037, 0.4143], ["N", 0.9273, 0.7791, 0.8602], ["Er", 0.7775, 0.3678, 0.5131], ["Er", 0.1229, 0.3225, 0.5393], ["O", 0.5708, 0.9804, 0.7825], ["O", 0.3069, 0.3209, 0.5965], ["O", 0.7162, 0.211, 0.5718], ["Er", 0.7772, 0.5398, 0.6508], ["Er", 0.9544, 0.1239, 0.6931], ["N", 0.1305, 0.946, 0.5189], ["N", 0.7566, 0.8326, 0.5294], ["O", 0.1411, 0.511, 0.3455], ["Er", 0.538, 0.2429, 0.6062], ["O", 0.3752, 0.7145, 0.2758], ["O", 0.1847, 0.2058, 0.4786], ["Er", 0.4702, 0.565, 0.8501], ["H", 0.1044, 0.6447, 0.2221], ["H", 0.8523, 0.7506, 0.2292], ["H", 0.2542, 0.9904, 0.2163], ["H", 0.1801, 0.2343, 0.2082], ["H", 0.9945, 0.2147, 0.8969], ["H", 0.2395, 0.4181, 0.917], ["H", 0.3672, 0.9253, 0.9], ["H", 0.6466, 0.8765, 0.885]]}, "structure_after_r2scan": {"lattice_angstrom": [[11.424, 0.0, 0.0], [-5.712, 9.894, 0.0], [0.0, 0.0, 25.23]], "sites_fractional": [["W", 0.2472, 0.7225, 0.0675], ["Se", 0.9141, 0.3898, 0.0007], ["Se", 0.9133, 0.3887, 0.1339], ["W", 0.4149, 0.057, 0.0665], ["Se", 0.0812, 0.7222, 0.0006], ["Se", 0.081, 0.7237, 0.1336], ["W", 0.2472, 0.2232, 0.0665], ["Se", 0.9164, 0.8922, 0.0012], ["Se", 0.9141, 0.8906, 0.133], ["W", 0.4123, 0.5552, 0.0674], ["Se", 0.0803, 0.2241, 0.0008], ["Se", 0.0799, 0.2232, 0.1327], ["W", 0.5815, 0.8912, 0.0676], ["Se", 0.2471, 0.5572, 0.0008], ["Se", 0.2469, 0.5561, 0.1342], ["W", 0.5786, 0.3865, 0.0668], ["Se", 0.2475, 0.0563, 0.0002], ["Se", 0.2475, 0.0569, 0.1323], ["W", 0.7475, 0.7232, 0.0673], ["Se", 0.4134, 0.3896, 0.0003], ["Se", 0.4137, 0.3886, 0.1334], ["W", 0.9127, 0.0569, 0.0668], ["Se", 0.5779, 0.7227, 0.0016], ["Se", 0.5807, 0.723, 0.1336], ["W", 0.746, 0.2229, 0.0669], ["Se", 0.4141, 0.8889, 0.0011], ["Se", 0.4142, 0.8906, 0.1337], ["W", 0.9156, 0.5563, 0.0677], ["Se", 0.5802, 0.2223, 0.9996], ["Se", 0.5796, 0.2219, 0.1337], ["W", 0.0808, 0.8888, 0.0669], ["Se", 0.7484, 0.5536, 0.0019], ["Se", 0.7455, 0.5541, 0.1331], ["W", 0.0811, 0.3912, 0.0671], ["Se", 0.7462, 0.0568, 0.0003], ["Se", 0.7478, 0.0573, 0.1337], ["N", 0.1761, 0.2206, 0.7171], ["Al", 0.0767, 0.429, 0.8463], ["Er", 0.0668, 0.5318, 0.4427], ["O", 0.4936, 0.7848, 0.6939], ["Er", 0.4867, 0.6547, 0.3229], ["Er", 0.6576, 0.8064, 0.4366], ["Al", 0.8664, 0.1567, 0.4461], ["O", 0.1373, 0.4355, 0.7782], ["Al", 0.379, 0.1233, 0.3842], ["Er", 0.7402, 0.1331, 0.8252], ["O", 0.782, 0.0292, 0.6301], ["O", 0.3323, 0.4756, 0.6776], ["Er", 0.6997, 0.2642, 0.3865], ["Er", 0.442, 0.292, 0.2907], ["O", 0.9797, 0.7019, 0.6326], ["O", 0.5452, 0.5883, 0.5989], ["O", 0.2431, 0.2126, 0.2462], ["O", 0.2357, 0.7617, 0.5862], ["O", 0.2558, 0.7807, 0.7703], ["O", 0.0354, 0.9714, 0.6578], ["O", 0.3858, 0.3466, 0.8137], ["N", 0.5618, 0.5069, 0.3101], ["N", 0.7156, 0.8712, 0.8645], ["N", 0.8261, 0.2567, 0.3201], ["O", 0.626, 0.5383, 0.8782], ["Al", 0.5569, 0.471, 0.3852], ["O", 0.9163, 0.1477, 0.5145], ["N", 0.7165, 0.1706, 0.4565], ["O", 0.9, 0.7301, 0.2354], ["O", 0.8362, 0.941, 0.7561], ["O", 0.0712, 0.6344, 0.2655], ["Er", 0.6473, 0.5985, 0.5221], ["N", 0.008, 0.2872, 0.6371], ["Er", 0.7586, 0.7267, 0.9083], ["Er", 0.0464, 0.8115, 0.3097], ["Al", 0.9968, 0.3343, 0.3425], ["Al", 0.7, 0.2035, 0.2692], ["Er", 0.1961, 0.0384, 0.7281], ["O", 0.9972, 0.4562, 0.5231], ["O", 0.7729, 0.7244, 0.6799], ["N", 0.6256, 0.2371, 0.8373], ["O", 0.3133, 0.0109, 0.4394], ["O", 0.9923, 0.3036, 0.4132], ["Er", 0.4168, 0.9264, 0.2819], ["Er", 0.6293, 0.2431, 0.7304], ["Al", 0.3726, 0.4963, 0.6071], ["Er", 0.4447, 0.9227, 0.6504], ["O", 0.3906, 0.4451, 0.3986], ["N", 0.6088, 0.1269, 0.6602], ["O", 0.5326, 0.2807, 0.5144], ["Er", 0.7836, 0.6743, 0.7673], ["Er", 0.4064, 0.1575, 0.8337], ["Er", 0.7508, 0.5361, 0.2715], ["Er", 0.7587, 0.4513, 0.8447], ["O", 0.4202, 0.711, 0.814], ["Al", 0.1517, 0.8526, 0.4631], ["N", 0.9803, 0.9611, 0.2978], ["Er", 0.9549, 0.98, 0.4979], ["N", 0.9841, 0.5206, 0.8383], ["O", 0.4782, 0.6232, 0.4943], ["Er", 0.9528, 0.4419, 0.7394], ["O", 0.479, 0.0571, 0.3546], ["Er", 0.4398, 0.3878, 0.7272], ["O", 0.4142, 0.6905, 0.3975], ["Er", 0.404, 0.8784, 0.4129], ["Al", 0.1981, 0.6492, 0.3106], ["N", 0.6274, 0.3091, 0.2572], ["O", 0.5608, 0.3605, 0.6699], ["O", 0.6482, 0.8363, 0.3463], ["Al", 0.1519, 0.759, 0.7136], ["O", 0.5327, 0.8848, 0.4753], ["O", 0.844, 0.4649, 0.4277], ["Er", 0.1816, 0.2727, 0.4068], ["O", 0.0123, 0.75, 0.4229], ["N", 0.9691, 0.2106, 0.8509], ["Al", 0.8468, 0.6195, 0.4072], ["O", 0.2467, 0.9424, 0.2539], ["Al", 0.8017, 0.2185, 0.6348], ["N", 0.7605, 0.478, 0.7573], ["Er", 0.0837, 0.7516, 0.8289], ["N", 0.1301, 0.5989, 0.6929], ["Er", 0.6682, 0.8075, 0.6173], ["Er", 0.6895, 0.0282, 0.5331], ["Er", 0.1584, 0.8942, 0.5967], ["O", 0.8166, 0.2211, 0.7507], ["O", 0.2095, 0.4638, 0.4641], ["O", 0.5266, 0.8662, 0.5838], ["O", 0.5541, 0.6008, 0.7659], ["O", 0.3584, 0.0721, 0.5865], ["O", 0.6207, 0.0321, 0.2567], ["O", 0.2318, 0.7487, 0.4662], ["N", 0.3098, 0.9186, 0.8603], ["O", 0.7352, 0.4911, 0.5661], ["O", 0.4118, 0.1682, 0.7508], ["O", 0.1521, 0.0665, 0.8133], ["O", 0.2442, 0.8025, 0.344], ["N", 0.0196, 0.7901, 0.7431], ["O", 0.5236, 0.2981, 0.3839], ["O", 0.0713, 0.2358, 0.3262], ["Al", 0.9509, 0.8036, 0.6779], ["O", 0.8685, 0.6218, 0.3381], ["Er", 0.2997, 0.611, 0.7336], ["O", 0.8437, 0.3953, 0.6584], ["O", 0.2593, 0.5409, 0.5782], ["Al", 0.3726, 0.5556, 0.4412], ["Er", 0.837, 0.0139, 0.332], ["Er", 0.3163, 0.141, 0.5117], ["Er", 0.072, 0.5544, 0.61], ["Er", 0.1713, 0.2684, 0.8041], ["N", 0.262, 0.1595, 0.3516], ["O", 0.2553, 0.912, 0.6796], ["N", 0.6846, 0.606, 0.4284], ["Al", 0.392, 0.8531, 0.8156], ["Er", 0.9326, 0.9713, 0.83], ["Er", 0.6112, 0.8255, 0.7643], ["Al", 0.1298, 0.1246, 0.3029], ["Er", 0.3664, 0.7319, 0.5323], ["Al", 0.1757, 0.3166, 0.6585], ["N", 0.2332, 0.4448, 0.8773], ["N", 0.8611, 0.002, 0.4203], ["N", 0.8999, 0.7639, 0.8492], ["Er", 0.7656, 0.3598, 0.5082], ["Er", 0.108, 0.3295, 0.5389], ["O", 0.5544, 0.971, 0.7907], ["O", 0.2625, 0.3185, 0.5961], ["O", 0.7341, 0.2204, 0.5702], ["Er", 0.7612, 0.5289, 0.6477], ["Er", 0.936, 0.0873, 0.6877], ["N", 0.1179, 0.9331, 0.5167], ["N", 0.7501, 0.8282, 0.5309], ["O", 0.118, 0.5073, 0.3506], ["Er", 0.5524, 0.2387, 0.6007], ["O", 0.3561, 0.7049, 0.2785], ["O", 0.1712, 0.2029, 0.4856], ["Er", 0.4524, 0.5454, 0.8461], ["H", 0.0953, 0.6679, 0.2299], ["H", 0.8944, 0.8119, 0.2388], ["H", 0.2376, 0.0031, 0.2299], ["H", 0.2064, 0.242, 0.2183], ["H", 0.9793, 0.2006, 0.8909], ["H", 0.2149, 0.3911, 0.9117], ["H", 0.3332, 0.9288, 0.8997], ["H", 0.6407, 0.8761, 0.885]]}, "definitions": "The barrier for holes is the channel's valence edge less the insulator's, and that for electrons is the insulator's conduction edge less the channel's. By our own rule, the glass's valence edge passes over one filled level for every 20 anions, which in oxides usually puts it 0.2 to 0.7 eV under the highest, and with nitrogen can put it further. Its conduction edge passes over up to as many empty levels that are spread over fewer than ten atoms.", "run_times": ["r²SCAN and HSE06 on the channel in our DFT code, 2 runs (3 to 12 atoms): 24 to 45 s each on 16 vCPUs (AMD EPYC, Intel Xeon).", "melt, quench and vibrations of the glass with PET-MAD, 6 runs (106 atoms): 1,478 to 2,058 s each on 4 vCPUs (AMD EPYC).", "r²SCAN relaxation of the glass in our DFT code, 6 runs (106 atoms): 102 to 420 s each on 16 vCPUs (AMD EPYC).", "levels of the glass in our DFT code, once with HSE06 and twice with dielectric-dependent PBE0, 6 runs (106 atoms): 199 to 638 s each on 16 vCPUs (AMD EPYC, Intel Xeon).", "melt and quench of the film with PET-MAD, 16 runs (143 atoms): 1,095 to 1,635 s each on 4 vCPUs (AMD EPYC, Intel Xeon).", "relaxation of the sheet on the film with PET-MAD and D3, 16 runs (179 atoms): 256 to 771 s each on 4 vCPUs (AMD EPYC, Intel Xeon).", "r²SCAN+rVV10 relaxation of the stack in our DFT code, 16 runs (179 atoms): 114 to 290 s each on 16 vCPUs (AMD EPYC, Intel Xeon)."]}